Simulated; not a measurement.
{"formula": "Sr2PrCu2GaO7", "space_group": "Ima2", "property": "band gap", "method": {"name": "HSE06, without phonons or spin–orbit coupling", "program": "our DFT code", "known_error": "In our tests on nine magnetic oxides of copper, HSE06's gap was always wider than the measured one, by 1.4 eV on average."}, "notes": ["Real 4f levels can lie within the gap, and absorb light below it.", "Excitations within a partly filled d shell can absorb light far below this gap.", "Coordinates of k are in the reciprocal axes of the conventional cell.", "The remaining notes are on the crystal's structure and ground state.", "Pr is calculated as trivalent, with its 4f electrons held in the core, so their moment and levels are left out. Its PAW file is pslibrary's, regenerated with an added f projector that was set by agreement with VASP.", "Pr's filled 4f level can really lie above the anions' bands, and narrow the gap greatly. Pr₂O₃'s measured optical gap is 3.9 eV (quoted by Boust et al., arXiv:2110.00400), while in our test HSE06 gave 5.3 with Pr's 4f shell frozen.", "r²SCAN can choose the wrong magnetic order, or give one to a crystal that really has none."], "values": {"band_gap_eV": 2.67, "gap_type": "indirect", "valence_top_at": "zone-boundary point k = (0.5, 0.5, 0)", "conduction_bottom_at": "zone-boundary point k = (0, 0.5, 0.5)", "least_direct_gap_eV": 3.2, "least_direct_gap_at": "zone-boundary point k = (0, 0.5, 0.5)", "sizes_of_the_largest_moments_within_atomic_spheres_μB": {"Cu": 0.68}}, "structure": {"cell": {"a": 23.065, "b": 5.551, "c": 5.438}, "sites": [["Sr", "8c", 0.1528, 0.0178, 0], ["Pr", "4a", 0, 0, 0.0035], ["Cu", "8c", 0.0768, 0.5011, 0.0039], ["Ga", "4b", 0.25, 0.5707, 0.9645], ["O", "4b", 0.25, 0.6247, 0.6198], ["O", "8c", 0.0671, 0.2481, 0.2525], ["O", "8c", 0.0696, 0.7503, 0.7545], ["O", "8c", 0.1774, 0.0468, 0.5282]], "relaxed_in": "r²SCAN", "starting_structure": "a calculated one from the Materials Project"}, "ground_state": {"method": "r²SCAN", "program": "our DFT code", "energy_above_hull_meV_per_atom": 0, "band_gap_eV": 0.42, "magnetic_order_without_4f_moments": "antiferromagnetic"}, "run_times": {"this_property": ["Our DFT code, HSE06 single point with band energies (26 atoms, 25 k-points, bands at 5 k-points, spin-polarised): 28 min on 16 vCPUs (AMD EPYC)."]}}